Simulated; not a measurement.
{"formula": "K2CuIn3Se6", "space_group": "C2/c", "property": "relaxed structure and ground state", "method": {"name": "AM05", "program": "VASP 6.6.1", "in_general": "The crystal is relaxed with density functional theory in VASP, a plane-wave PAW code, using AM05, a GGA functional, with spin. DFT starts from a learned potential's guess (PET-MAD or PET-OMat) where that lies near the starting structure, and from the starting structure too where the guess goes far. A few collinear magnetic orders are tried wherever a moment survives, and the relaxation keeps the starting symmetry unless such an order lowers it. All this is at 0 K, for perfectly ordered crystals, without zero-point energy, spin–orbit coupling, a Hubbard U or long-range dispersion forces. VASP gives the energies, forces and stresses, and our own optimiser moves the atoms and the cell, with the stress corrected for the finite cutoff."}, "structure": {"cell": {"a": 11.533, "b": 11.55, "c": 21.553, "beta": 97.85}, "sites": [["K", "8f", 0.0575, 0.1653, 0.0806], ["K", "8f", 0.1441, 0.4629, 0.4194], ["Cu", "8f", 0.2497, 0.1856, 0.75], ["In", "4e", 0, 0.0618, 0.25], ["In", "4e", 0, 0.5661, 0.25], ["In", "8f", 0.0344, 0.1863, 0.8825], ["In", "8f", 0.2164, 0.4355, 0.6174], ["Se", "8f", 0.0598, 0.3229, 0.5427], ["Se", "8f", 0.1052, 0.4226, 0.1813], ["Se", "8f", 0.1253, 0.0594, 0.6814], ["Se", "8f", 0.1397, 0.206, 0.3185], ["Se", "8f", 0.1609, 0.3128, 0.8184], ["Se", "8f", 0.1656, 0.0489, 0.9574]], "relaxed_in": "AM05", "starting_structure": "a measured one from the Crystallography Open Database", "before_relaxation": {"space_group": "C2/c", "cell": {"a": 11.445, "b": 11.495, "c": 21.263, "beta": 97.68}, "sites": [["K", "8f", 0.0791, 0.1844, 0.0826], ["K", "8f", 0.1632, 0.4406, 0.4174], ["Cu", "8f", 0.2488, 0.1874, 0.75], ["In", "4e", 0, 0.061, 0.25], ["In", "4e", 0, 0.5635, 0.25], ["In", "8f", 0.0342, 0.1876, 0.8851], ["In", "8f", 0.2164, 0.4371, 0.6147], ["Se", "8f", 0.0756, 0.309, 0.5404], ["Se", "8f", 0.1019, 0.4243, 0.1793], ["Se", "8f", 0.1211, 0.058, 0.6795], ["Se", "8f", 0.137, 0.2011, 0.3208], ["Se", "8f", 0.1568, 0.3178, 0.8204], ["Se", "8f", 0.1812, 0.0665, 0.9599]]}}, "values": {"volume_Å3_per_atom": 29.62, "density_g_per_cm3": 4.48, "formation_energy_eV_per_atom": -0.735, "band_gap_eV": 0.77, "least_direct_gap_eV": 0.77, "magnetic_order": "none"}, "measured": ["Measured at an unlisted temperature: a = 11.445 Å, b = 11.495 Å, c = 21.263 Å and β = 97.68° (Ma et al., Inorganic Chemistry, 2003; COD 4313155). The relaxed volume is 2.6% larger. In the measured cell, the relaxed fractional coordinates put the farthest atom 0.34 Å from its measured place. One K atom's nearest Cu in the measured crystal lies at 4.10 Å, and in the relaxed one those two lie 4.36 Å apart. Either the calculation or the measurement may be at fault, since published coordinates are often much less sure than the cell."], "notes_on_the_results": {"notes": ["Relaxed K₂CuIn₃Se₆: space group C2/c, 48 atoms in the primitive cell, 29.62 Å³ per atom, 4.48 g/cm³", "Neighbours: K1 and K2 have 7 Se at 3.35 to 3.68 Å. Cu has 4 Se (2 at 2.41, 1 at 2.42 and 1 at 2.43 Å) [CuSe₄ tetrahedron, angles 105 to 119°]. In1, In2, In3 and In4 have 4 Se at 2.59 to 2.63 Å [InSe₄ tetrahedron, angles 101 to 116°]. Se1 and Se6 have 2 In at 2.60 Å (103 to 104° apart) and 3 K at 3.35 to 3.58 Å. Se2, Se3, Se4 and Se5 have 1 Cu at 2.41 to 2.43 Å, 2 In at 2.59 to 2.63 Å and 2 K at 3.39 to 3.68 Å. The shortest K–In distance is 3.98 Å.", "Formation energy: −0.735 eV per atom, from bcc K (space group Im-3m), fcc Cu (space group Fm-3m), tetragonal In (space group I4/mmm) and trigonal Se (space group P3_121).", "Magnetism: no moments survive from a start with parallel spins.", "Band gap (AM05): 0.77 eV, direct, at Γ."]}, "run_times": {"this_calculation": ["The learned potential PET-MAD, first guess at the structure, which DFT may not use (48 atoms): 8 s on 4 vCPUs (AMD EPYC).", "VASP, AM05 single point, 3 runs (48 atoms): from 9.3 min (9 k-points, spin-polarised, light settings) to 33 min (32 k-points) on 32 vCPUs, summing to 53 min.", "The learned potential PET-OMat, finite-difference Hessian to precondition DFT's relaxation (48 atoms): 17 s on 4 vCPUs (AMD EPYC).", "VASP, AM05 relaxation (48 atoms, 9 k-points, 10 steps): 2.5 h on 32 vCPUs (Intel Xeon).", "VASP, AM05 single point with band energies (48 atoms, 16 k-points, bands at 56 k-points): 64 min on 32 vCPUs (Intel Xeon).", "Together these used 143 vCPU-hours."]}}